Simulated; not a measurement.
{"formula": "Nb2MoGa2", "space_group": "P4/mbm", "property": "relaxed structure and formation energy", "method": {"name": "r²SCAN", "program": "dft", "known_error": "On alloys and other crystals with few anions or none in our tests, it missed measured formation enthalpies by 0.05 eV per atom and volumes by 1.5% on average. Its competing phases and elements may have used any of our builds. Put on one zero, their energies agreed within 0.13 meV per atom in nine of ten, but about one magnetic run in fifty ended in another state."}, "notes": ["A learned potential took the relaxation's first steps, and DFT finished it. No distortion of lower symmetry was looked for, except any that an order of spins or orbitals brings, so the crystal may be unstable against one.", "The hull is built from a list of measured and predicted phases of these elements, in the same method. Most of those were relaxed by a learned potential and then loosely by DFT, which in a few left the potential's cell as it was.", "In our tests the cohesive energies of 22 transition metals missed by 0.4 eV per atom on average, and a compound carries its elements' errors in proportion.", "The states at the Fermi level are averaged over about 0.1 eV.", "The formation energy is relative to bcc Nb, bcc Mo and α-Ga.", "Our list of phases has no other structure of this formula, so none was compared."], "values": {"formation_energy_eV_per_atom": -0.336, "energy_above_hull_meV_per_atom": 32, "cohesive_energy_eV_per_atom": 5.17, "band_gap_eV": 0.0, "states_at_fermi_level_per_eV_per_atom": 0.32, "unenhanced_sommerfeld_coefficient_mJ_per_K2_per_mol_of_atoms": 0.75, "density_g_per_cm3": 8.66, "volume_Å3_per_atom": 16.15, "magnetic_order": "none", "dimensions_of_bonding": 3, "is_polar": false, "nearest_neighbours_Å": {"Ga–Ga": 2.45, "Nb–Ga": 2.58, "Mo–Ga": 2.66}, "neighbours": {"Nb": "6 Ga (2 at 2.58 and 4 at 2.72 Å), 4 Mo at 3.06 Å and 7 Nb (1 at 3.34 and 6 at 3.53 Å)", "Mo": "4 Ga at 2.66 Å and 8 Nb at 3.06 Å [distorted cuboctahedron]", "Ga": "1 Ga at 2.45 Å, 6 Nb (2 at 2.58 and 4 at 2.72 Å) and 2 Mo at 2.66 Å"}, "shortest_distances_of_other_pairs_Å": {"Mo–Mo": 3.53}, "lowest_mixture_of_other_formulas": [{"formula": "Nb3Ga2", "space_group": "P4/mbm", "share_of_atoms": 0.583, "formation_energy_eV_per_atom": -0.449, "structure_is_from": "the Materials Project"}, {"formula": "Mo3Ga", "space_group": "Pm-3n", "share_of_atoms": 0.267, "formation_energy_eV_per_atom": -0.187, "structure_is_from": "the Materials Project"}, {"formula": "NbGa2", "space_group": "Pnma", "share_of_atoms": 0.15, "formation_energy_eV_per_atom": -0.378, "structure_is_by_analogy": true}], "energy_above_that_mixture_meV_per_atom": 32}, "structure": {"cell": {"a": 6.763, "c": 3.531}, "sites": [["Nb", "4g", 0.1746, 0.6746, 0], ["Mo", "2b", 0, 0, 0.5], ["Ga", "4h", 0.372, 0.872, 0.5]], "relaxed_in": "r²SCAN", "before_relaxation": {"source": "a calculated one from the Alexandria database", "space_group": "P4/mbm", "cell": {"a": 6.807, "c": 3.552}, "sites": [["Nb", "4g", 0.1742, 0.6742, 0], ["Mo", "2b", 0, 0, 0.5], ["Ga", "4h", 0.3713, 0.8713, 0.5]]}}, "notes_on_the_results": {"notes": ["No lower state came from starting with parallel or opposed spins."]}, "run_times": {"relaxation_and_ground_state": ["The learned potential PET-MAD, first guess at the structure, which DFT may not use (10 atoms): 9 s on 4 vCPUs (AMD EPYC).", "r²SCAN single point, 9 runs: from 8 s (10 atoms, 192 k-points, light settings) to 29 s (20 atoms, 96 k-points, spin-polarised, light settings) on 4 vCPUs (AMD EPYC), summing to 2.5 min.", "r²SCAN single point, 2 runs (20 atoms, 96 k-points, spin-polarised, light settings): 14 to 16 s each on 16 vCPUs (AMD EPYC).", "r²SCAN relaxation (10 atoms, 224 k-points, 5 steps): 19 s on 4 vCPUs (AMD EPYC).", "r²SCAN single point with band energies (10 atoms, 256 k-points, bands at 158 k-points): 11 s on 16 vCPUs (AMD EPYC).", "Together these used 23 vCPU-minutes."]}}